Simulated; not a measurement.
{"material": "amorphous SnO₂", "defect": "Nb in place of Sn", "method": "These results are calculated by density functional theory, in the hybrid HSE06 unless a key names another functional. The film is modelled by 6 periodic cells, with no surface, which were chosen from 8 for a low energy and a wide gap. First the learned potential PET-MAD-S 1.6 quenched them from the melt at about 60 K/ps, with springs to keep hot anions from pairing. r²SCAN then aged each by keeping whichever of over 100 local disturbances lowered it, and r²SCAN+rVV10 relaxed it to zero stress. Plain r²SCAN then relaxed its atoms once more. Each site is a random Sn atom of a cell. The film only relaxes about the defect, and isn't melted or annealed with it, so an impurity that was there during growth may be bonded otherwise. Our plane-wave PAW DFT code relaxed each charge at fixed volume and spin, first in r²SCAN (500 eV) from distorted starts and from the neighbouring charges' structures, and then in HSE06 (450 eV) from the best of those, at the k-point (¼, ¼, ¼), with Γ too for the band edges. Spin–orbit coupling and zero-point motion are left out. Charged cells have Kumagai and Oba's correction, and vertical levels that of Gake et al., both in our own code, with the film's dielectric constants from perturbation theory in r²SCAN, at Γ in one to three of its cells.", "known_error": "In our tests, mostly on vacancies, H and main-group guests in oxides and nitrides, a site's thermodynamic level in HSE06 moved by 0.05 eV in VASP at the same structures (root mean square), by 0.2 in a cell four times as large, and by 0.2 with 60% more starts, which moved a mean of six sites by 0.1. Most hardly moved, and a few by 1 eV or more. Those starts moved HSE06's vertical levels by 0.4 eV, and formation energies in both HSE06 and r²SCAN by 0.2, apart from two sites in Si₃N₄. Where we compared them, HSE06's gaps of such cells lay from about 1.5 eV under measured ones (SiO₂ and AlN) to about 1 over (Nb₂O₅), so whether a level near an edge is in a real film's gap isn't settled.", "check_against_measurements": "In HSE06, eleven vertical levels in amorphous oxides were 0.9 eV from measured absorption, photoemission and detrapping energies (root mean square), which misses our bar of 0.6, though an absorption also has the attraction that these leave out. The error in a change was 1.2 eV, against 2.1 for predicting none. HSE06's thermodynamic levels in two silicate glasses failed against redox potentials in melts: under 80% of pairs were in order, and changes were worse than predicting none. A melt compensates each charge and these cells don't, and the errors follow the defect's charge, by about 1 eV for each unit.", "definitions": "A level is the Fermi level at which two relaxed charges are equal in energy, whatever barrier lies between them. A vertical level keeps the atoms of its first charge, and has no attraction between electron and hole. Each method's edges are its own highest filled and lowest empty levels of the same cell with nothing added. They can be tail states, and they and the film's own traps can lie on the miscoordinated atoms that a fast quench leaves. U is the level at which a charge gains an electron less that at which it loses one. It is given only at sites where every carrier is on or beside the defect, and the spin on the Nb changes in both steps with no bond between anions made or broken, so its mean needn't be the difference of the mean levels. A carrier counts as spread if under about half of it lies in a sphere of 15 atoms' volume. So small a cell can't hold a shallow, hydrogen-like state. A state with no unpaired electron is spin-restricted. Each method has its own state of each charge, which is the lowest that it found, except that one with a spread carrier has to be 0.7 eV lower to count, and one with a carrier trapped elsewhere 0.5 eV. Charges that weren't tried can be lower, as the film itself can trap further carriers. A bond is any contact within 0.45 Å of the covalent radii's sum that no third atom bridges at over 80°. Formation energies have the Fermi level at the method's own valence edge, and exchange atoms with bcc Nb and grey Sn. They leave out what the glass itself gained, where undoing the defect shows a gain. If the Nb held all the change, its formal valence would be the charge plus 4.", "charges_tried": ["+1", "0", "−1"], "sites": 6, "levels": [{"charges": "+1/0", "above_valence_edge_in_hse06_ev": {"mean": 2.92, "sites": 1}, "below_conduction_edge_in_hse06_ev": {"mean": -0.55, "sites": 1}, "above_valence_edge_by_site_in_hse06_ev": [null, null, null, null, null, 2.92], "above_valence_edge_in_r2scan_ev": {"mean": 1.97, "sites": 1}, "notes_on_hse06": ["At 5 of the 6 sites there is no value, as a carrier is spread over the cell at charge 0.", "At 1 of the 6 sites it lies above the conduction edge, so charge 0 is at best metastable.", "At 1 of the 6 sites a carrier lies mainly on the film's atoms beyond the defect's first neighbours at charge 0, in a trap that the film has anyway or that the defect made."]}, {"charges": "0/−1", "above_valence_edge_in_hse06_ev": {"mean": 2.67, "sites": 1}, "below_conduction_edge_in_hse06_ev": {"mean": -0.3, "sites": 1}, "above_valence_edge_by_site_in_hse06_ev": [null, null, null, null, null, 2.67], "above_valence_edge_in_r2scan_ev": {"mean": 1.94, "sites": 1}, "notes_on_hse06": ["At 5 of the 6 sites there is no value, as a carrier is spread over the cell at charge 0 and −1.", "At 1 of the 6 sites it lies above the conduction edge, so charge −1 is at best metastable.", "At 1 of the 6 sites a carrier lies mainly on the film's atoms beyond the defect's first neighbours at charge 0 and −1, in a trap that the film has anyway or that the defect made."]}, {"charges": "+1/−1", "above_valence_edge_in_hse06_ev": {"mean": 2.8, "sites": 1}, "below_conduction_edge_in_hse06_ev": {"mean": -0.42, "sites": 1}, "above_valence_edge_by_site_in_hse06_ev": [null, null, null, null, null, 2.8], "above_valence_edge_in_r2scan_ev": {"mean": 1.95, "sites": 1}, "notes_on_hse06": ["At 5 of the 6 sites there is no value, as a carrier is spread over the cell at charge −1.", "At 1 of the 6 sites it lies above the conduction edge, so charge −1 is at best metastable.", "At 1 of the 6 sites a carrier lies mainly on the film's atoms beyond the defect's first neighbours at charge −1, in a trap that the film has anyway or that the defect made."]}], "states_in_hse06": [{"charge": "+1", "sites_where_it_is_the_lowest_of_the_charges_tried_somewhere_in_the_gap": 6, "sites_by_unpaired_electrons": {"0": 6}, "bonds_of_the_added_Nb": {"O": {"mean_number": 6.3, "mean_length_angstrom": 2.03}}, "formation_energy_in_r2scan_ev": {"mean": -5.73, "standard_deviation": 0.5, "sites": 6}}, {"charge": "0", "sites_by_where_its_carriers_lie": {"some spread over the cell": 5, "some trapped elsewhere in the film": 1}, "sites_where_it_is_the_lowest_of_the_charges_tried_somewhere_in_the_gap": 0, "sites_by_unpaired_electrons": {"1": 1}, "sites_by_element_with_most_spin": {"Sn": 1}, "spin_on_the_added_Nb_where_the_state_has_unpaired_electrons": {"mean": 0.02, "sites": 1}, "bonds_of_the_added_Nb": {"O": {"mean_number": 6.0, "mean_length_angstrom": 2.02}}, "formation_energy_in_r2scan_ev": {"mean": -2.98, "sites": 1}}, {"charge": "−1", "sites_by_where_its_carriers_lie": {"some spread over the cell": 5, "some trapped elsewhere in the film": 1}, "sites_where_it_is_the_lowest_of_the_charges_tried_somewhere_in_the_gap": 0, "sites_by_unpaired_electrons": {"0": 1}, "bonds_of_the_added_Nb": {"O": {"mean_number": 6.0, "mean_length_angstrom": 2.05}}, "formation_energy_in_r2scan_ev": {"mean": -1.04, "sites": 1}}], "film": {"cells": 6, "atoms_in_a_cell": {"O": 70, "Sn": 35}, "atoms_of_all_its_cells_by_number_of_bonds_in_r2scan": {"O": {"2": 32, "3": 369, "4": 19}, "Sn": {"5": 31, "6": 161, "7": 18}}, "density_in_r2scan_rvv10_g_per_cm3": 6.65, "static_dielectric_constant_in_r2scan": 14.85, "electronic_dielectric_constant_in_r2scan": 4.44, "gap_in_hse06_ev": 2.31, "gap_in_r2scan_ev": 1.22, "cells_found_to_trap_one_hole_stably_with_nothing_added_in_hse06": "6 of 6", "level_of_that_hole_above_valence_edge_in_hse06_ev": {"mean": 0.95, "standard_deviation": 0.16, "sites": 6}, "cells_found_to_trap_one_electron_stably_with_nothing_added_in_hse06": "0 of 6"}, "run_times": ["a batch of r²SCAN relaxations in our DFT code, 59 runs (105 atoms): 14 to 472 s each on 16 vCPUs (AMD EPYC).", "a batch of r²SCAN single points in our DFT code, 6 runs (105 atoms): 9 to 14 s each on 16 vCPUs (AMD EPYC).", "a batch of HSE06 relaxations in our DFT code, 33 runs (105 atoms): 83 to 1,547 s each on 16 vCPUs (AMD EPYC).", "a batch of HSE06 single points in our DFT code, 6 runs (105 atoms): 34 to 45 s each on 16 vCPUs (AMD EPYC)."]}